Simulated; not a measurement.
{"formula": "LiMgPtO4", "space_group": "Imma", "property": "band gap", "method": {"name": "HSE06, without phonons or spin–orbit coupling", "program": "dft", "known_error": "We have no test on such magnets, and in our tests on 44 magnetic insulators of 3d metals HSE06 missed the measured gap by 0.7 eV on average."}, "notes": ["The least direct gap is taken within one spin.", "HSE06's band edges were sought on its k-mesh, at points where the ground state's bands lie at or near their edges, and where its own levels pointed to a narrower gap. So a place that symmetry doesn't fix is usually taken from those bands, and is only rough.", "HSE06 with spin–orbit coupling isn't set up here for magnets.", "Spin–orbit coupling, which is left out, may change this gap.", "Coordinates of k are in the reciprocal axes of the conventional cell.", "The remaining notes are on the crystal's structure and ground state.", "Without a U, r²SCAN can turn an insulating oxide or halide with moments into a metal.", "r²SCAN can give a metal moments that are too large, or that the real one lacks, and can choose the wrong order."], "caution": "Some of these results are doubtful; see the notes after them.", "structure": {"cell": {"a": 5.96, "b": 6.077, "c": 8.475}, "sites": [["Li", "4e", 0, 0.25, 0.6415], ["Mg", "4c", 0.25, 0.25, 0.25], ["Pt", "4a", 0, 0, 0], ["O", "8h", 0, 0.0191, 0.2299], ["O", "8i", 0.2215, 0.25, 0.003]], "relaxed_in": "r²SCAN", "starting_structure": "a calculated one from the Alexandria database"}, "values": {"band_gap_eV": 0.57, "gap_type": "indirect", "valence_top_at": "zone-boundary point k = (0, 0, 1)", "conduction_bottom_at": "near k = (0, 0.4, 0)", "least_direct_gap_eV": 0.68, "least_direct_gap_at": "zone-boundary point k = (0, 0, 1)", "band_gap_with_spin_orbit_eV": null, "sizes_of_the_largest_moments_within_atomic_spheres_μB": {"Pt": 0.34, "O": 0.24}}, "ground_state": {"method": "r²SCAN", "program": "dft", "energy_above_hull_meV_per_atom": 65, "band_gap_eV": 0.0, "band_gap_with_spin_orbit_eV": 0.0, "magnetic_order": "ferromagnetic"}, "notes_on_the_results": {"notes": ["Both edges belong to the minority spin.", "HSE06 can hold up moments and open a false gap in a compound of a 4d or 5d metal that is really a metal, as many ruthenates and molybdates are.", "The structure was relaxed as a metal's, since r²SCAN leaves it no gap.", "The remaining notes are on the crystal's structure and ground state.", "Spin–orbit coupling takes the ground state's density of states at the Fermi level from 0.46 to 0.37 per eV per atom."]}, "run_times": {"this_property": ["HSE06 single point with band energies, 3 runs (14 atoms, 5×5×5 k-mesh, spin-polarised): from 71 s (bands at 4 k-points) to 1.8 min (bands at 14 k-points) on 16 vCPUs (Intel Xeon), summing to 4.4 min.", "PBEsol+U single point, 6 runs (14 atoms, 16 k-points, spin-polarised): 7 to 14 s each on 4 vCPUs (Intel Xeon), summing to 68 s.", "PBEsol+U search for the lowest filling of the orbitals (14 atoms, 16 k-points, spin-polarised, light settings): 80 s on 4 vCPUs (Intel Xeon).", "Together these used 80 vCPU-minutes."]}}